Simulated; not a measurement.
{"formula": "AgAuF6", "space_group": "R-3", "property": "relaxed structure and formation energy", "method": {"name": "r²SCAN", "program": "our DFT code", "known_error": "On oxides and halides in our tests, it missed measured formation enthalpies by 0.07 eV per atom and volumes by 1% on average. Its competing phases and elements may have used any of our builds. Put on one zero, their energies agreed within 0.13 meV per atom in nine of ten, but about one magnetic run in fifty ended in another state."}, "notes": ["The values with spin–orbit coupling rest on a further run, with no atom moved. All the others leave it out. In our tests on six compounds, our DFT code and VASP differed by 0.01 eV per atom on average in the coupling's effect on the formation energy.", "The hull is built from a list of measured and predicted phases of these elements, in the same method. Most of those were relaxed by a learned potential and then loosely by DFT, which in a few left the potential's cell as it was.", "In our tests the cohesive energies of 22 transition metals missed by 0.4 eV per atom on average, and a compound carries its elements' errors in proportion.", "The formation energy is relative to fcc Ag, fcc Au and F₂ molecules.", "r²SCAN puts Cu's and Ag's filled d levels too high, so such a compound's gap is typically 1 to 2 eV too narrow, and can close."], "values": {"formation_energy_eV_per_atom": -1.198, "energy_above_hull_meV_per_atom": 0, "cohesive_energy_eV_per_atom": 2.64, "band_gap_eV": 0.79, "gap_is_direct": false, "least_direct_gap_eV": 1.07, "density_g_per_cm3": 5.16, "volume_Å3_per_atom": 16.85, "magnetic_order": "none", "formation_energy_with_spin_orbit_eV_per_atom": -1.228, "band_gap_with_spin_orbit_eV": 0.8, "least_direct_gap_with_spin_orbit_eV": 1.06, "dimensions_of_bonding": 3, "is_polar": false, "nearest_neighbours_Å": {"Au–F": 1.96, "Ag–F": 2.22}, "neighbours": {"Ag": "6 F at 2.22 Å [AgF₆ octahedron]", "Au": "6 F at 1.96 Å [AuF₆ octahedron]", "F": "1 Au at 1.96 Å and 1 Ag at 2.22 Å (Au–F–Ag 154°)"}, "lowest_mixture_of_other_formulas": [{"formula": "AgAu2F8", "space_group": "P2_1/c", "share_of_atoms": 0.393, "formation_energy_eV_per_atom": -1.242, "structure_is_from": "the Materials Project"}, {"formula": "AgAuF7", "space_group": "Pnma", "share_of_atoms": 0.321, "formation_energy_eV_per_atom": -1.145, "structure_is_from": "the Materials Project"}, {"formula": "Ag3AuF12", "space_group": "P-1", "share_of_atoms": 0.286, "formation_energy_eV_per_atom": -1.192, "structure_is_by_analogy": true}], "energy_above_that_mixture_meV_per_atom": -1}, "structure": {"cell": {"a": 5.664, "c": 14.55}, "sites": [["Ag", "3a", 0, 0, 0], ["Au", "3b", 0, 0, 0.5], ["F", "18f", 0.023, 0.4284, 0.2445]], "relaxed_in": "r²SCAN", "before_relaxation": {"source": "a calculated one from the Alexandria database", "space_group": "R-3", "cell": {"a": 5.483, "c": 15.203}, "sites": [["Ag", "3a", 0, 0, 0], ["Au", "3b", 0, 0, 0.5], ["F", "18f", 0.0197, 0.3951, 0.2441]]}}, "notes_on_the_results": {"notes": ["DFT reaches this structure both by itself and after a learned potential has taken the relaxation's first steps. No distortion of lower symmetry was looked for, except any that an order of spins or orbitals brings, so the crystal may be unstable against one.", "Through its 6 F, Ag shares corners with 6 Au. Through its 6 F, Au shares corners with 6 Ag.", "Another structure of this formula, one from Alexandria in space group R-3 too, lies 1 meV per atom above the crystal, which counts as a tie, and its volume is about 6% smaller.", "No moments survive from a start with parallel spins.", "The band gap is indirect, from the zone-boundary point k = (0.5, 0, 0.5) to a point near k = (0, 0.4, 0.8). The least direct gap lies at a point near k = (0, 0.37, 0.73). Here k is in the reciprocal axes of the conventional cell."]}, "run_times": {"relaxation_and_ground_state": ["The learned potential PET-MAD, first guess at the structure, which DFT may not use (8 atoms): 16 s on 4 vCPUs (AMD EPYC).", "Our DFT code, r²SCAN single point, 7 runs (8 atoms): from 6 s (98 k-points) to 13 s (400 k-points) on 4 vCPUs (AMD EPYC), summing to 72 s.", "Our DFT code, r²SCAN relaxation, 4 runs (8 atoms): from 7 s (5×5×5 k-mesh, 2 steps) to 21 s (196 k-points, 10 steps) on 4 vCPUs (AMD EPYC), summing to 57 s.", "Our DFT code, r²SCAN single point with band energies (8 atoms, 196 k-points, bands at 174 k-points): 9 s on 16 vCPUs (AMD EPYC).", "Our DFT code, r²SCAN single point with band energies (8 atoms, 196 k-points, bands at 72 k-points): 14 s on 4 vCPUs (AMD EPYC).", "Our DFT code, r²SCAN+SOC single point with band energies (8 atoms, 98 k-points, bands at 11 k-points): 6 s on 16 vCPUs (AMD EPYC).", "Together these used 15 vCPU-minutes."]}}